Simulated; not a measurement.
{"formula": "Pr4N2Se3", "space_group": "C2/c", "property": "band gap", "method": {"name": "HSE06, without phonons or spin–orbit coupling", "program": "our DFT code", "known_error": "In our tests on six semiconductors with 4f electrons in the core, HSE06's gap was narrower than the measured one, mostly an edge of absorption, by 0.35 eV on average and by up to 0.6."}, "notes": ["HSE06's band edges were sought on its k-mesh, at points where the ground state's bands lie at or near their edges, and where its own levels pointed to a narrower gap. So a place that symmetry doesn't fix is usually taken from those bands, and is only rough.", "Real 4f levels can lie within the gap, and absorb light below it.", "Coordinates of k are in the reciprocal axes of the conventional cell.", "The remaining notes are on the crystal's structure and ground state.", "Pr is calculated as trivalent, with its 4f electrons held in the core, so their moment and levels are left out. Its PAW file is pslibrary's, regenerated with an added f projector that was set by agreement with VASP."], "structure": {"cell": {"a": 13.255, "b": 10.307, "c": 6.539, "beta": 89.8}, "sites": [["Pr", "8f", 0.126, 0.1833, 0.0297], ["Pr", "8f", 0.1647, 0.4204, 0.5717], ["N", "8f", 0.2056, 0.3761, 0.9149], ["Se", "4e", 0, 0.4034, 0.25], ["Se", "8f", 0.1157, 0.1313, 0.5348]], "relaxed_in": "r²SCAN", "starting_structure": "a measured one from the Crystallography Open Database"}, "values": {"band_gap_eV": 2.14, "gap_type": "indirect, but nearly direct", "valence_top_at": "near k = (0, 0.61, 0)", "conduction_bottom_at": "near k = (0, 0.44, 0)", "least_direct_gap_eV": 2.16, "least_direct_gap_at": "near k = (0, 0.52, 0)"}, "ground_state": {"method": "r²SCAN", "program": "our DFT code", "energy_above_hull_meV_per_atom": 0, "band_gap_eV": 1.66, "magnetic_order_without_4f_moments": "none"}, "notes_on_the_results": {"notes": ["At their nearest, the two edges' k-points lie 0.10 Å⁻¹ apart."]}, "run_times": {"this_property": ["Our DFT code, HSE06 single point with band energies (18 atoms, 36 k-points, bands at 7 k-points): 4.9 min on 32 vCPUs (AMD EPYC)."]}}